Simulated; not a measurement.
{"formula": "C15H18N4", "space_group": "P-1", "property": "spin–orbit splittings at the band edges", "method": {"name": "r²SCAN with spin–orbit coupling", "program": "dft", "known_error": "In our tests on 11 semiconductors with no atom heavier than tellurium, r²SCAN's split-off energies were typically 5% under the measured ones (in Carrier and Wei, arXiv:cond-mat/0403409), while its gaps are usually too narrow, and its spin splittings have had only one test against measurement (Sakano et al., arXiv:1205.3005)."}, "notes": ["The bands, and so the gap, were made self-consistent with spin–orbit coupling, with no atom moved.", "The crystal has an inversion, which with time reversal keeps every level twofold, so no band's spins are split.", "Coordinates of k are in the reciprocal axes of the conventional cell."], "caution": "The crystal's structure or ground state is in some doubt; see the notes after the results.", "structure": {"cell": {"a": 7.646, "b": 7.251, "c": 12.85, "alpha": 81.17, "beta": 89.44, "gamma": 65.02}, "sites": [["C", "2i", -0.0147, 0.245, 0.4644], ["C", "2i", 0.0097, 0.2478, 0.6398], ["C", "2i", 0.0629, 0.7593, 0.2567], ["C", "2i", 0.1248, 0.7544, 0.6307], ["C", "2i", 0.1698, 0.3092, 0.132], ["C", "2i", 0.2371, 0.7624, 0.239], ["C", "2i", 0.2389, 0.783, 0.0424], ["C", "2i", 0.2469, 0.2608, 0.5355], ["C", "2i", 0.3286, 0.7637, 0.1414], ["C", "2i", 0.3339, 0.7791, 0.9509], ["C", "2i", 0.3808, 0.2659, 0.948], ["C", "2i", 0.4355, 0.2738, 0.5237], ["C", "2i", 0.5205, 0.7427, 0.1425], ["C", "2i", 0.4731, 0.2225, 0.2382], ["C", "2i", 0.4706, 0.2493, 0.0469], ["H", "2i", 0.0304, 0.2411, 0.8063], ["H", "2i", 0.0274, 0.8519, 0.6825], ["H", "2i", 0.09, 0.8033, 0.0376], ["H", "2i", 0.1161, 0.3365, 0.2095], ["H", "2i", 0.193, 0.5967, 0.6746], ["H", "2i", 0.0905, 0.4496, 0.0751], ["H", "2i", 0.1408, 0.1842, 0.1097], ["H", "2i", 0.2359, 0.8064, 0.608], ["H", "2i", 0.2593, 0.7942, 0.8768], ["H", "2i", 0.3193, 0.7599, 0.3081], ["H", "2i", 0.2343, 0.2802, 0.9434], ["H", "2i", 0.3997, 0.9261, 0.7493], ["H", "2i", 0.5187, 0.3448, 0.2452], ["H", "2i", 0.4523, 0.3237, 0.4415], ["H", "2i", 0.4075, 0.266, 0.7831], ["H", "2i", 0.4446, 0.8765, 0.4483], ["H", "2i", 0.4448, 0.3821, 0.571], ["H", "2i", 0.6258, 0.7793, 0.7005], ["N", "2i", 0.0942, 0.7565, 0.4435], ["N", "2i", 0.1568, 0.2517, 0.4491], ["N", "2i", 0.1815, 0.2578, 0.632], ["N", "2i", 0.3742, 0.259, 0.1364]], "relaxed_in": "r²SCAN+rVV10", "starting_structure": "a measured one from the Crystallography Open Database"}, "values": {"r²SCAN_gap_without_the_coupling_eV": 1.77, "r²SCAN_gap_with_the_coupling_eV": 1.77, "valence_top_at": "Γ", "conduction_bottom_at": "near k = (0.46, 0.37, 0.04)", "valence_spin_splitting_meV": 0, "valence_spin_splitting_coefficient_α_eV_Å": 0, "conduction_spin_splitting_meV": 0, "conduction_spin_splitting_coefficient_α_eV_Å": 0}, "ground_state": {"method": "r²SCAN+rVV10", "program": "dft", "energy_above_hull_meV_per_atom": 159, "magnetic_order": "none"}, "notes_on_the_results": {"notes": ["Without the coupling, neither edge is a threefold level that lies clear of the other bands, so no split-off energy is given.", "The remaining notes are on the crystal's structure and ground state.", "The crystal's relaxation moved far from the starting structure.", "Its volume ends 9% smaller and its cell's b ends 8% shorter than in the measured structure from which it began. The calculation leaves out thermal and zero-point expansion.", "In our tests on crystals of molecules, so narrow a gap in r²SCAN+rVV10 was typically 25 to 40% narrower than HSE06's, which may itself be too narrow."]}, "run_times": {"this_property": ["r²SCAN single point, 2 runs (74 atoms): 7 s (18 k-points) and 56 s (75 k-points) on 16 vCPUs.", "r²SCAN single point with band energies, 2 runs (74 atoms, 18 k-points): 19 s (bands at 59 k-points) and 32 s (bands at 95 k-points) on 16 vCPUs (AMD EPYC).", "r²SCAN+SOC single point with band energies (74 atoms, 18 k-points, with a search for the band edges over many further k-points): 30 s on 16 vCPUs (AMD EPYC).", "Together these used 38 vCPU-minutes."]}}